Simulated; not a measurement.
{"formula": "Zn2GeSiP4", "space_group": "I-4", "property": "vacancy", "of": {"defect": "Si vacancy", "ends_as": "P on Si's site beside a vacancy of P", "charge": 0}, "method": {"name": "r²SCAN supercell, relaxed in a fixed cell", "program": "dft", "known_error": "In 25 pure metals the vacancy's energy was 0.3 eV from the measured one on average and up to 1.1 eV off, and five vacancies other than O's in compounds with a gap were 0.2 to 1.1 eV too low; no alloy or metallic compound was checked, and of magnetic compounds only two oxides, whose O vacancies were 0.3 and 0.9 eV too high."}, "notes": ["It is in a supercell of 64 atoms that repeats every 10.8 Å.", "In the compound the chemical potential of Si is at most its element's, and wherever it is lower, the vacancy costs less by as much.", "Only the neutral defect was calculated, though in a crystal with a gap a charged one may cost less.", "The remaining notes are on the crystal's structure and ground state.", "The gap in r²SCAN is typically 20 to 30% too narrow, by our tests."], "caution": "Some of these results are doubtful; see the notes after them.", "structure": {"cell": {"a": 5.413, "c": 10.595}, "sites": [["Zn", "2a", 0, 0, 0], ["Zn", "2c", 0, 0.5, 0.25], ["Ge", "2b", 0, 0, 0.5], ["Si", "2d", 0, 0.5, 0.75], ["P", "8g", 0.2395, 0.2563, 0.6277]], "relaxed_in": "r²SCAN", "starting_structure": "a calculated one from the Open Quantum Materials Database"}, "values": {"formation_energy_with_its_atom_put_in_its_element_eV": 2.61, "element_as": "Si (space group Fd-3m)", "change_of_net_moment_muB": 0.0}, "ground_state": {"method": "r²SCAN", "program": "dft", "energy_above_hull_meV_per_atom": 0, "magnetic_order": "none"}, "notes_on_the_results": {"notes": ["With no atom moved, it would take 5.25 eV in a run without spin, and perhaps far less with spin.", "Relaxing moves the nearest atoms: 4 P by between 2.14 Å inwards and 0.02 Å outwards. One P atom moves into the empty site and leaves its own, so the defect is an antisite beside a vacancy of P. The distances that shorten by 0.4 Å or more, to under 3.6 Å, are 3 P–P from 3.69 to 2.24 Å.", "The crystal's gap in r²SCAN is 1.39 eV, and the vacancy leaves no level deep in it, and no free electrons or holes. Its filled levels lie up to about 0.1 eV above the valence band.", "A learned potential (PET-OMat) gave DFT its first guess. It also pushed the atoms around this vacancy to look for other minima, and the lowest that it reached in that way led DFT to the form that counts. Such a search can miss a still lower one. Five further starting structures for DFT had a new bond or two between the vacancy's anions, or one anion moved into the empty site. Those gave no clearly lower form. Also relaxed: the same site from a starting structure with bonded anions, 1.89 eV higher (its largest move is P's 0.83 Å and its shortest new contact is P–P at 2.32 Å); the same site from the undistorted crystal, 1.92 eV higher (its largest move is P's 0.69 Å and its shortest new contact is P–P at 2.32 Å)."]}, "run_times": {"this_property": ["The learned potential PET-OMat, relaxations of a supercell with a vacancy (63 atoms, 1 defect position): 43 s on 16 vCPUs (AMD EPYC).", "r²SCAN relaxation in a fixed cell, 8 runs (9 k-points): from 27 s (63 atoms, 7 steps) to 83 s (63 atoms, 16 steps) on 16 vCPUs (AMD EPYC), summing to 6.8 min.", "r²SCAN single point, 16 runs (63 atoms): from 11 s (9 k-points) to 41 s (9 k-points, spin-polarised) on 16 vCPUs (AMD EPYC), summing to 8.1 min.", "r²SCAN single point, 2 runs (8 atoms): 4 s (128 k-points) and 9 s (72 k-points) on 4 vCPUs.", "Together these used 4.2 vCPU-hours.", "Its runs, timed or not, include those on the perfect crystal, but not any shared ones behind its element's energy."]}}